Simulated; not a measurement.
{"title": "On GaN(0001), with three Cl for every four top Ga atoms, one Ga atom takes 2 acac in exchange for the surface's halide", "sort": "ligand exchange", "process": "A model of a step in thermal atomic layer etching. Materials and reagents are varied systematically, so this pair needn't be a known or workable etch.", "surface": "GaN(0001), with three Cl for every four top Ga atoms. The reacting atom is one of the top Ga atoms, chosen for its bonds to Cl. It starts with 3 N and 2 Cl as neighbours, of which no Cl is terminal.", "notation": "Each energy is that of its equation's right side less the left, so it's negative where energy is released. What isn't in square brackets is a gas. acac is acetylacetonate.", "series": [{"series": "On chlorides, heavier halides and chlorinated surfaces, a metal atom takes 2 acac in exchange for the surface's halide", "what_changes": "the surface", "here": "GaN(0001), with three Cl for every four top Ga atoms"}, {"series": "On GaN(0001), with three Cl for every four top Ga atoms, one Ga atom takes 2 of an anionic ligand in exchange for the surface's halide", "what_changes": "the ligand", "here": "acac"}, {"series": "On GaN(0001), with three Cl for every four top Ga atoms, one Ga atom takes one acac after another", "what_changes": "their number", "here": 2}], "method": {"slab": "The slab was cut from the bulk crystal, with 4 bilayers, and H on three in four of the back's N atoms, which fills its bands. The lowest 2 bilayers and those H are held. For this record DFT relaxed all but the 57 held atoms of the slab's 114 (Ga₄₈N₄₈H₉Cl₉), in a periodic cell of 11.01 by 11.01 Å at 120° (1.05 nm²) that is 32.5 Å high.", "dft": "Plane-wave PAW DFT in our DFT code, with a cutoff of 570 eV (around which the plane waves fade out), a 2×2 mesh of k-points shifted from Γ by 0.5 and 0.5 of a step, Gaussian smearing of 0.02 eV and a dipole correction. Each gas is one molecule in a box, at the same cutoff. Structures were converged on r²SCAN+rVV10's own forces, to 0.03 eV/Å unless a doubt says otherwise, by our optimiser, in which a learned potential only chooses the next point. Each energy is then a single point with a search for lower electronic states, magnetic ones included. The values in HSE06-D3(BJ), rev-vdW-DF2, RPBE and ωB97M-V are such single points on r²SCAN+rVV10's structures, and not those methods' own minima or saddles. RPBE has no dispersion term, so can put a state that dispersion binds, as it does a large adsorbed molecule, far too high.", "search": "Each changed surface was searched with the potential PET-MAD-S 1.6, learned from r²SCAN without spin, with D3(BJ) added, in 192 to 672 relaxations from random starts, short hot dynamics, ligands placed anew and hops of anions. Only forms in which every ligand is whole and bonded to the reacting atom, and no other metal atom has moved by over 1.6 Å, were counted. Those counts include a deeper search, from new starts and with more moves of anions, for the surface with 2 acac on its Ga atom and 2 Cl fewer. More starts were then made from these states' forms and their relatives' (with other ligands, or more or fewer, on this slab or a like one), and most were first relaxed and ranked with a second learned potential. Such a start led DFT to the given form of [the surface with 2 acac on its Ga atom and 2 Cl fewer]. This record's counts and times leave out that ranking, and the starts that weren't kept. Molecules' shapes and spins were searched with the learned potential OrbMol-v2. DFT relaxed the lowest one or few of each, and its own lowest is given. A lower form may exist."}, "known_errors": ["This sort missed our check against the temperatures at which chlorosilanes and TiCl₄ begin to etch fluoride powders, which tests only an order. Over 17 cases, the energy of an atom's whole removal from one flat face in r²SCAN+rVV10 put 28 of 38 like pairs (74%) in the measured order, where the mark was 75% and chance gives 50%. Those cases rest on seven slabs, and no other ligand or sort of surface was tested.", "A search with twice the effort and another seed led DFT to a form of one of the changed surfaces over 0.1 eV lower in 11 of 46 repeated cases (by up to 1.33 eV). Those repeats were made without any deeper search. On halides, slabs with 1.5 to 2.1 times the atoms changed 12 cases' energies by 0.076 eV on average (2.1% of their mean size), and by at most 0.22. VASP, on the same structures and where it found the same total moments, changed 26 cases' energies by 0.035 eV on average (1.3% of their mean size), and by at most 0.18. A finer k-mesh changed 24 cases' energies by 0.007 eV on average (0.2% of their mean size), and by at most 0.08.", "With two or more ligands on the atom, one search alone can miss a far lower form. ", "Molecules and crystals passed our check of the changes between like cases, against measured or tabulated enthalpies, which include the vibrations that these energies lack. r²SCAN+rVV10's mean errors, with their shares of the enthalpies' mean size, were 0.17 eV (5%) for 19 sublimations of halides, 0.10 eV (9%) for 13 gaseous dimers and adducts, 0.31 eV (33%) for 9 gas reactions that each exchange two to four F for Cl (half of it from InF₃ alone) and 0.33 eV (35%) for 4 reactions that form gaseous acetylacetonates. In the first two groups its values mostly lie above the enthalpies. On r²SCAN+rVV10's structures the four shares were 4, 8, 50 and 52% in HSE06-D3(BJ); 11, 10, 39 and 46% in rev-vdW-DF2; 43, 42, 41 and 53% in RPBE; 4, 5, 35 and 24% in ωB97M-V.", "Energies are electronic ones, extrapolated to no smearing, with no zero-point, thermal or entropy terms and no spin–orbit coupling. They hold for this slab and coverage, and the slab's size wasn't varied for this case.", "These are differences between minima. No barrier was calculated, nor any decomposition of the ligands, and each gas is the one written molecule, though some would condense or form larger ones."], "doubts": ["The slab is undoped, so the field of the crystal's spontaneous polarisation isn't screened by carriers."], "values": [{"quantity": "energy to take up the last ligand from its acid", "definition": "[the surface with 1 acac on its Ga atom and 1 Cl fewer] + Hacac → [the surface with 2 acac on its Ga atom and 2 Cl fewer] + HCl", "eV": {"r²SCAN+rVV10": 2.33, "HSE06-D3(BJ)": 2.37, "rev-vdW-DF2": 2.09}}], "notes": ["With 1 acac, 2 of the surface's own Cl have gone to new sites, and that state's energy includes this, on which the methods can differ much.", "In the search for the surface with 2 acac on its Ga atom and 2 Cl fewer, the learned potential met a form 2.05 eV below the given one, in which a ligand was no longer bonded to the reacting atom, and which DFT didn't calculate. That form was passed over, so the state may be metastable.", "With 2 acac, 2 of the surface's own Cl have gone to new sites, and that state's energy includes this, on which the methods can differ much.", "With 2 acac, a ligand is mainly bonded to a neighbouring Ga atom."], "states": {"about": "All of these are r²SCAN+rVV10's, unless a key names another method. An atom's number is its place in the cell, and a bonded neighbour is any atom within about 1.3 times the sum of the covalent radii. A slab's gap and edges are those of the whole thin slab at its k-points, surface states and underside included, so they aren't the material's own. Those points omit Γ, so they can overstate even the slab's gap, and serve only to compare states. The dipole is the whole cell's, and is positive where its positive end is on top. Numbers differ from state to state. Positions are those of the reacting atom, its ligands and their bonded neighbours, or of the atoms around a vacancy, with the vacuum along +z.", "each": [{"state": "the starting surface", "formula": "Ga₄₈N₄₈H₉Cl₉", "bonded_neighbours_Å": {"Ga90": "N74 1.95, N78 1.97, N81 1.98, Cl111 2.58, Cl107 2.64"}, "bonds_that_tie_it_to_the_surface_Å": {"Ga90": [1.95, 1.97, 1.98, 2.58, 2.64]}, "bader_charges_e": {"Ga90": 1.68}, "gap_eV": {"r²SCAN+rVV10": 3.03, "HSE06-D3(BJ)": 3.75}, "band_edges_from_the_vacuum_eV": {"r²SCAN+rVV10": {"highest_filled": -7.92, "lowest_empty": -4.89}, "HSE06-D3(BJ)": {"highest_filled": -8.5, "lowest_empty": -4.75}}, "dipole_e_Å": -2.03, "positions_Å": "N74 3.71 -0.10 14.73; N78 3.63 3.10 14.79; N81 6.39 1.68 14.70; Ga90 4.57 1.50 15.44; Cl107 2.76 0.96 17.29; Cl111 6.00 0.35 17.26"}, {"state": "the surface with 1 acac on its Ga atom and 1 Cl fewer", "formula": "Ga₄₈C₅H₁₆N₄₈O₂Cl₈", "other_starts_relaxed_by_dft_lie_higher_by_eV": [0.0, 0.0, 0.04], "bonded_neighbours_Å": {"Ga90": "O120 1.91, N81 1.96, N74 1.96, N78 1.97"}, "bonds_that_tie_it_to_the_surface_Å": {"Ga90": [1.96, 1.96, 1.97]}, "ligands'_bonds_to_metal_atoms_Å": ["acac: O114–Ga91 1.86, O120–Ga90 1.91"], "rise_from_its_starting_place_Å": 0.02, "bader_charges_e": {"Ga90": 1.77, "O114": -1.28, "O120": -1.29, "sum over the ligands": -0.65}, "gap_eV": {"r²SCAN+rVV10": 2.33, "HSE06-D3(BJ)": 3.03}, "dipole_e_Å": -1.48}, {"state": "the surface with 2 acac on its Ga atom and 2 Cl fewer", "formula": "Ga₄₈C₁₀H₂₃N₄₈O₄Cl₇", "other_starts_relaxed_by_dft_lie_higher_by_eV": [0.32, 0.39, 0.41, 0.73, 0.73, 0.73, 0.73], "bonded_neighbours_Å": {"Ga90": "N78 1.94, N81 1.98, N74 2.00, O133 2.09"}, "bonds_that_tie_it_to_the_surface_Å": {"Ga90": [1.94, 1.98, 2.0]}, "ligands'_bonds_to_metal_atoms_Å": ["acac: O113–Ga87 2.02, O113–Ga88 2.31, O113–Ga90 2.43", "acac: O133–Ga90 2.09, O133–Ga91 2.03"], "rise_from_its_starting_place_Å": 0.05, "bader_charges_e": {"Ga90": 1.73, "O113": -1.25, "O119": -1.17, "O127": -1.18, "O133": -1.25, "sum over the ligands": -1.3}, "gap_eV": {"r²SCAN+rVV10": 1.04, "HSE06-D3(BJ)": 2.04}, "band_edges_from_the_vacuum_eV": {"r²SCAN+rVV10": {"highest_filled": -6.42, "lowest_empty": -5.38}, "HSE06-D3(BJ)": {"highest_filled": -7.32, "lowest_empty": -5.27}}, "dipole_e_Å": -2.31, "positions_Å": "N74 3.73 0.00 14.83; N78 3.56 3.21 14.70; N81 6.37 1.60 14.81; Ga87 1.88 0.12 15.41; Ga88 1.75 3.14 15.40; Ga90 4.52 1.73 15.49; Ga91 4.59 4.68 15.46; O113 2.49 1.46 16.80; C114 2.33 1.34 18.17; C115 2.40 -0.05 18.69; C116 2.18 2.44 18.92; C117 2.02 2.41 20.38; C118 1.69 3.74 21.01; O119 2.12 1.39 21.05; H120 1.58 -0.24 19.39; H121 3.32 -0.20 19.26; H122 2.37 -0.78 17.89; H123 2.20 3.41 18.45; H124 2.32 4.53 20.60; H125 1.80 3.68 22.09; H126 0.65 4.00 20.76; O127 5.31 3.35 21.13; C128 5.10 4.34 20.45; C129 5.06 5.73 21.05; C130 4.90 4.31 19.00; C131 4.98 3.19 18.25; C132 5.26 1.83 18.78; O133 4.83 3.26 16.89; H134 4.17 6.27 20.73; H135 5.92 6.30 20.70; H136 5.09 5.66 22.14; H137 4.70 5.25 18.51; H138 4.70 1.65 19.70; H139 6.31 1.73 19.02; H140 5.02 1.06 18.04"}, {"state": "Hacac", "formula": "C₅H₈O₂", "bonded_neighbours_Å": {"H1": "O8 1.03"}, "bader_charges_e": {"H1": 0.65, "O8": -1.2}}, {"state": "HCl", "formula": "HCl", "bonded_neighbours_Å": {"H1": "Cl2 1.28"}, "bader_charges_e": {"H1": 0.29, "Cl2": -0.29}}]}, "run_times": ["r²SCAN+rVV10 relaxation in our DFT code, with the learned potential PET-MAD choosing the steps, 13 runs (114 to 140 atoms): 93 to 397 s each on 16 vCPUs (AMD EPYC, AMD EPYC 9755, Intel Xeon).", "r²SCAN+rVV10 single point in our DFT code, with a search for lower electronic states, 13 runs (114 to 140 atoms): 192 to 741 s each on 16 vCPUs (AMD EPYC, AMD EPYC 9755, Intel Xeon).", "search for low forms with the learned potential PET-MAD and D3(BJ), 4 runs (114 to 140 atoms): 2,215 to 6,006 s each on 16 vCPUs (AMD EPYC).", "rev-vdW-DF2 single point in our DFT code, with a search for lower electronic states, 3 runs (114 to 140 atoms): 173 to 543 s each on 16 vCPUs (AMD EPYC 9755, Intel Xeon, Intel Xeon 6975P-C).", "RPBE single point in our DFT code, with a search for lower electronic states, 3 runs (114 to 140 atoms): 128 to 516 s each on 16 vCPUs (AMD EPYC, AMD EPYC 9755, Intel Xeon).", "HSE06-D3(BJ) single point in our DFT code, with a search for lower electronic states, 3 runs (114 to 140 atoms): 27 to 35 s each on one H100.", "ωB97M-V single point in our DFT code, with a search for lower electronic states, 2 runs (114 to 127 atoms): 77 to 78 s each on one H100.", "search for a molecule's low forms with the learned potential OrbMol-v2, 2 runs (2 to 15 atoms): 9 to 105 s each on 8 vCPUs (AMD EPYC).", "r²SCAN+rVV10 relaxation of a molecule in our DFT code, with the learned potential OrbMol-v2 choosing the steps, 2 runs (2 to 15 atoms): 13 to 28 s each on 16 vCPUs (AMD EPYC).", "r²SCAN+rVV10 single point of a molecule in our DFT code, with a search for lower electronic states, 2 runs (2 to 15 atoms): 37 to 48 s each on 8 vCPUs (AMD EPYC).", "rev-vdW-DF2 single point of a molecule in our DFT code, with a search for lower electronic states, 2 runs (2 to 15 atoms): 21 to 30 s each on 8 vCPUs (AMD EPYC).", "RPBE single point of a molecule in our DFT code, with a search for lower electronic states, 2 runs (2 to 15 atoms): 9 to 18 s each on 8 vCPUs (AMD EPYC).", "HSE06-D3(BJ) single point of a molecule in our DFT code, with a search for lower electronic states (15 atoms): 13 s on one H200.", "ωB97M-V single point of a molecule in our DFT code, with a search for lower electronic states (15 atoms): 21 s on one H200.", "HSE06-D3(BJ) single point of a molecule in our DFT code, with a search for lower electronic states (2 atoms): 17 s on 8 vCPUs (AMD EPYC).", "ωB97M-V single point of a molecule in our DFT code, with a search for lower electronic states (2 atoms): 60 s on 8 vCPUs (AMD EPYC)."]}